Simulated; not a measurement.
{"property": "XPS core-level shifts at a defect", "host": "Hf₀.₅Zr₀.₅O₂ in hafnia's polar orthorhombic form, with Hf and Zr in alternate (001) planes", "formula": "HfZrO4", "space_group": "Pc", "defect": "Ta on a site of Hf next to an interstitial O", "symbol": "Ta_Hf–O_i(-1)", "charge": -1, "series": ["Core-level shifts of Ta in Hf₀.₅Zr₀.₅O₂ in hafnia's polar orthorhombic form, with Hf and Zr in alternate (001) planes", "Core-level shifts of the host's atoms around a guest on a site of Hf next to an interstitial O in Hf₀.₅Zr₀.₅O₂ in hafnia's polar orthorhombic form, with Hf and Zr in alternate (001) planes"], "method": "Every value is calculated by DFT, and not measured, in the plane-wave PAW program VASP 6.6.1. The cell has 144 sites, on a lattice from r²SCAN in our DFT code, with one mean-value k-point, a cutoff of 410 eV and the PAW files Hf_sv_GW, O, Ta_pv and Zr_sv. The start is the lowest state of this charge in an earlier search of many sites, shapes and spins, in r²SCAN and HSE06. Its relaxation is in the meta-GGA r²SCAN, as a closed shell. That state's bonds, charges and core levels are used to choose at most three atoms, within 5.5 Å of the defect. On that structure, r²SCAN, the screened hybrid HSE06 and the GGA PBEsol give each one's binding energy as the difference of two total energies (ΔSCF), without and with a whole core hole. Its electron leaves the cell, the valence electrons relax, and the atoms and the other core electrons are held. The hole has no spin, and there is no spin–orbit coupling. Such an energy holds a constant of the PAW file, so only its shift is given, from a reference in the same supercell. Our own code aligns each cell with the perfect one by its far atoms' core levels, and takes out the potential of a charged defect's images, as Kumagai and Oba's point charges (Phys. Rev. B 89, 195205) in the crystal's calculated static permittivity. Bader charges are from critic2, with the smooth valence density summed in the whole density's basins, so they can differ from all-electron ones. The warm-ups start from neutral atoms' density, which in a charged cell draws a harmless warning from VASP's mixer (BRMIX).", "definitions": "A positive shift is to a higher binding energy. It's that between two peaks of one sample, with one Fermi level, in the limit of few defects. A defect that moves the Fermi level also moves all the peaks together, which isn't counted. A charged defect's own potential is counted, with no screening by free carriers or by a nearby defect of the other sign. The initial-state part is from the Kohn–Sham core level in the ground state, and the screening part is the rest, which is negative where the electrons screen the hole better than at the reference. The final state is the one that an SCF with a closed shell reached, and there are no satellites, widths or intensities. Few atoms lie beside a dilute defect, so a shift doesn't show that its peak could be seen. A small v is a vacancy.", "lab_check": "This method missed its lab check, whose mark was a mean miss of 25%. On 36 shifts of a host's atom with one or two known bonds changed, r²SCAN's mean miss was 0.63 eV, or 56% of the measured shifts' mean size (59% in HSE06 and 52% in PBEsol). Of the 34 that were measured at 0.3 eV or more, it gave 33 the right sign and 1 almost no shift, but it gave the smaller shift of Si–H in silicon the wrong sign. All are lines of O, C, Si, Ge or As, so no metal's line was checked, and none was measured at a lone defect in a bulk crystal. They are of the same bond at a surface, at an interface or in a film, where its strain, screening and charge differ. Our shift was too large in 13 of the 14 where our defect was charged (mostly O–H), and too small in 15 of the 22 where it was neutral. On 6 shifts between two forms of a guest, mostly in heavily doped or implanted samples, r²SCAN's mean miss was 2.55 eV (89%), with every sign right. Most of that miss is from two shifts in SiO₂ between forms of opposite charge, which it made about 2.5 times too large.", "known_error": "In our tests in r²SCAN, a cell about twice as large moved 35 shifts at 16 charged defects by a mean 0.02 eV (1.5% of their mean size) and at most 0.08, and 12 shifts at 6 neutral ones by a mean 0.04 eV (6%) and at most 0.15, at a deep defect in silicon. A cutoff of 600 eV with harder PAW files for the light elements moved 20 shifts by a mean 0.01 eV (0.7%). Like atoms' core levels in the perfect cells differ by up to 0.04 eV, and mostly by under 0.01, so a shift of under 0.1 eV means little. Searching 61 defects again, with three times the random moves, found a lower state at 7 of their 183 stable charges (4%).", "notes": ["In our test on one pair of gas molecules, the frozen core of this PAW file for Ta made the Ta 4f shift 16% larger than all-electron ΔSCF's in PySCF.", "In our tests on a few gas molecules, this PAW file for Hf, with its frozen core, made Hf 4f shifts from the HfO₂ molecule's line about 0.3 eV (19%) larger than all-electron ΔSCF's in PySCF."], "lines": [{"line": "Ta 4f", "atom": "Ta1", "which": "the defect's own Ta", "neighbours_in_r²SCAN": "8 O at 1.96 to 2.29 Å", "Bader_charge_in_r²SCAN_e": 2.93, "against": "the line of Ta_Hf(+1) in the same crystal", "shift_eV": {"r²SCAN": -0.51, "HSE06": -0.55, "PBEsol": -0.47}, "agreement_between_methods": "The three methods agree on the sign. They span 0.08 eV, or 16% of their mean size.", "parts_in_r²SCAN_eV": {"initial_state": -0.44, "screening": -0.07}, "alignment_and_images_included_in_r²SCAN_eV": -0.2, "reference_sites_in_r²SCAN": [{"neighbours": "7 O at 1.93 to 2.21 Å", "Bader_charge_e": 2.94}]}, {"line": "O 1s", "atom": "O2", "which": "part of the defect itself, on no site of O's own or sharing one", "neighbours_in_r²SCAN": "1 Ta at 2.04 Å, 2 Zr at 2.10 to 2.12 Å and 5 O at 2.29 to 2.52 Å", "Bader_charge_in_r²SCAN_e": -1.22, "against": "the mean line of O's sites in the perfect crystal", "shift_eV": {"r²SCAN": -0.71, "HSE06": -0.71, "PBEsol": -0.64}, "agreement_between_methods": "The three methods agree on the sign. They span 0.07 eV, or 10% of their mean size.", "parts_in_r²SCAN_eV": {"initial_state": -0.54, "screening": -0.17}, "alignment_and_images_included_in_r²SCAN_eV": -0.11, "reference_sites_in_r²SCAN": [{"share": 0.25, "neighbours": "2 Hf at 2.12 to 2.24 Å and 2 Zr at 2.15 to 2.26 Å", "Bader_charge_e": -1.34, "shift_from_the_mean_eV": 0.21}, {"share": 0.25, "neighbours": "2 Hf at 2.13 to 2.25 Å and 2 Zr at 2.13 to 2.26 Å", "Bader_charge_e": -1.34, "shift_from_the_mean_eV": 0.23}, {"share": 0.25, "neighbours": "2 Hf at 2.04 to 2.13 Å and 1 Zr at 2.17 Å", "Bader_charge_e": -1.32, "shift_from_the_mean_eV": -0.22}, {"share": 0.25, "neighbours": "2 Zr at 2.04 to 2.16 Å and 1 Hf at 2.13 Å", "Bader_charge_e": -1.32, "shift_from_the_mean_eV": -0.22}]}, {"line": "Hf 4f", "atom": "Hf20", "which": "the Hf whose bonds the defect changes most, or one of several such, which is on or near a site of its own, 4.2 Å from the nearest part of the defect", "neighbours_in_r²SCAN": "8 O at 2.05 to 2.36 Å", "Bader_charge_in_r²SCAN_e": 2.67, "against": "the line of Hf in the perfect crystal", "shift_eV": {"r²SCAN": -0.08, "HSE06": -0.09, "PBEsol": -0.08}, "agreement_between_methods": "The three methods agree that it's within 0.1 eV of zero. They span 0.01 eV.", "parts_in_r²SCAN_eV": {"initial_state": -0.02, "screening": -0.06}, "alignment_and_images_included_in_r²SCAN_eV": -0.09, "reference_sites_in_r²SCAN": [{"neighbours": "7 O at 2.04 to 2.25 Å", "Bader_charge_e": 2.66}]}], "structure_in_r²SCAN": {"shape": "One Ta lies on a 7-fold site of Hf, with 8 O at 1.96 to 2.29 Å. One O lies between the sites, with 1 Ta at 2.04 Å, 2 Zr at 2.10 to 2.12 Å and 5 O at 2.29 to 2.52 Å. Those two atoms are 2.04 Å apart. Of the host's other atoms, these have drawn together: Hf–O from 3.28 to 2.22 Å.", "largest_force_eV_per_Å": 0.03, "triplet_above_the_closed_shell_at_this_structure_and_k_point_eV": 4.2, "nearest_and_most_shifted_atoms": {"columns": "atom, x, y and z (Å from the defect's middle), Bader charge (e), and initial-state shift (eV; Hf 4f, O 1s, Ta 4f and Zr 3d) from its own site in the perfect crystal, or for one of the defect's own atoms from its reference", "rows": ["Ta1 -0.087 -0.256 0.982 +2.93 -0.44", "O2 0.087 0.256 -0.982 -1.22 -0.54", "O3 -1.026 1.434 0.691 -1.25 +0.17", "O4 1.747 0.568 0.711 -1.28 +0.16", "Zr5 2.075 -0.262 -1.412 +2.64 -0.03", "O6 -1.478 -1.214 2.231 -1.32 +0.06", "Zr7 -0.394 2.258 -1.474 +2.67 +0.05", "O8 0.310 0.658 2.869 -1.29 +0.00", "O9 0.925 -1.806 -0.134 -1.31 -0.12", "O10 1.077 -1.643 2.284 -1.32 -0.04", "O11 0.623 1.246 -2.973 -1.28 -0.47", "O12 -1.748 -1.294 -0.209 -1.31 +0.00", "O13 1.094 -1.553 -2.785 -1.35 +0.05", "O14 -2.202 1.387 -2.230 -1.33 +0.04", "O15 -1.513 -1.247 -2.823 -1.34 -0.08", "Zr16 -0.487 -2.600 -1.513 +2.67 -0.01", "Hf17 2.488 -2.669 1.012 +2.65 -0.26", "O18 1.182 3.596 -2.747 -1.30 -0.37", "O19 -1.491 3.728 -2.792 -1.35 -0.24", "Hf20 2.327 2.296 -3.936 +2.67 -0.02", "O21 1.595 0.728 -5.040 -1.29 -0.29", "Zr22 2.212 4.815 -1.475 +2.66 -0.19", "O23 3.762 3.744 -2.750 -1.33 -0.24"]}, "references": {"Ta_Hf(+1)": "One Ta lies on a 7-fold site of Hf, with 7 O at 1.93 to 2.21 Å."}, "primitive_cell_Å": ["0.0000 5.0511 0.0000", "-0.0077 0.0000 5.0781", "5.2654 0.0000 -0.0080"], "supercell_matrix": [[-2, 1, -1], [1, -2, -1], [-1, -2, 1]], "nearest_image_Å": 12.5}, "run_times": ["r²SCAN relaxation in VASP, with core levels and a triplet's single point, 2 runs (144 to 145 atoms): 1,055 to 1,095 s each on 16 vCPUs (AMD EPYC, Intel Xeon).", "r²SCAN relaxation of the perfect cell in VASP, with core levels (144 atoms): 748 s on 16 vCPUs (AMD EPYC).", "r²SCAN single point in VASP, and its Bader charges in critic2, 3 runs (144 to 145 atoms): 243 to 354 s each on 16 vCPUs (AMD EPYC).", "r²SCAN single points without a core hole and with each, in VASP, from a semilocal warm-up, 4 runs (144 to 145 atoms): 438 to 1,071 s each on 16 vCPUs (AMD EPYC, Intel Xeon).", "HSE06 single point without a core hole, in VASP, from a semilocal warm-up, 3 runs (144 to 145 atoms): 1,276 to 1,345 s each on 16 vCPUs (AMD EPYC, Intel Xeon).", "HSE06 single point with a core hole, in VASP, from a semilocal warm-up, 9 runs (144 to 145 atoms): 953 to 1,741 s each on 16 vCPUs (AMD EPYC, Intel Xeon).", "PBEsol single points without a core hole and with each, in VASP, from a semilocal warm-up, 4 runs (144 to 145 atoms): 208 to 537 s each on 16 vCPUs (AMD EPYC, Intel Xeon).", "PBEsol single point without a core hole, in VASP, from a semilocal warm-up (144 atoms): 122 s on 16 vCPUs (AMD EPYC)."]}